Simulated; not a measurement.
{"formula": "CeS", "space_group": "Fm-3m", "property": "the thermal expansion, the Grüneisen parameter, and the volume and bulk modulus when warm", "method": {"name": "quasi-harmonic phonons, starting from the crystal as relaxed in r²SCAN", "program": "The DFT code; the learned potential PET-OMat", "settings": {"functional": "r2SCAN", "axes": false}, "run_in": "r²SCAN", "in_general": "Phonons at a few wavevectors are calculated with the crystal pulled and pushed, after relaxing it in the chosen functional. Grüneisen's relation gives the expansion, at the volume of 0 K. Further anharmonicity and magnetic disorder are left out. For 50 simple crystals at 300 K, PBEsol and r²SCAN were typically 5–10% off measurement, and one time in ten a quarter off (Adachi, 2009; Corruccini and Gniewek, 1961; others). The DFT code gives the forces and stresses. Our own scripts take the compliance and the phonons by finite differences, and sum over the modes. Learned potentials, on structures that they relaxed, usually guide the choice of wavevectors and swelling.", "caveats": ["The ground state's runs didn't search the filling of the open d or f shell, so a state of lower energy, perhaps with a gap, may have been missed."]}, "values": {"mean_linear_thermal_expansion_at_300_K_by_r²SCAN_in_10⁻⁶/K": null, "mean_linear_thermal_expansion_from_300_to_1000_K_by_r²SCAN_in_10⁻⁶/K": null, "mean_Grüneisen_parameter_at_300_K_by_r²SCAN": null, "thermal_pressure_coefficient_at_300_K_by_r²SCAN_in_MPa/K": null, "Reuss_bulk_modulus_at_300_K_by_r²SCAN_in_GPa": null, "heat_capacity_at_constant_pressure_at_300_K_by_r²SCAN_in_J/(K·mol_of_atoms)": null, "volume_at_300_K_with_vibrations_by_r²SCAN_in_Å³_per_atom": null, "mean_linear_thermal_expansion_at_300_K_in_the_full_quasi-harmonic_approximation_by_r²SCAN_in_10⁻⁶/K": null, "share_of_the_positive_part_of_the_expansion_at_300_K_that_modes_with_a_negative_Grüneisen_parameter_cancel_by_r²SCAN_in_%": null}, "structure": {"cell": {"a": 5.808}, "sites": [["Ce", "4a", 0, 0, 0], ["S", "4b", 0.5, 0.5, 0.5]], "relaxed_in": "r²SCAN", "starting_structure": "a measured one from the Crystallography Open Database"}, "notes_on_the_results": {"notes": ["Thermal expansion, quasi-harmonic to first order, in the DFT code with r²SCAN. The expansion isn't settled, since in at least one of its runs a moment ended 2.1 μB from its value in the relaxed crystal, because either the moments are delicate or that run settled in another magnetic state."]}, "run_times": {"this_calculation": ["The learned potential PET-OMat, relaxation, and quasi-harmonic phonons in supercells (4-atom unit cell): 31 s on 4 vCPUs (AMD EPYC).", "r²SCAN single point, 16 runs (spin-polarised): from 47 s (8 atoms, 800 k-points) to 37 min (16 atoms, 80 k-points, 551 eV cutoff) on 16 vCPUs, summing to 2.5 h.", "r²SCAN single point, with its SCF unconverged, 7 runs (16 atoms, 80 k-points, spin-polarised, 551 eV cutoff): 5.8 to 56 min each on 16 vCPUs, summing to 3.7 h.", "Together these used 99 vCPU-hours."]}}